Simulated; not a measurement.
{"formula": "CaIn2O4", "space_group": "Fd-3m", "property": "point defect", "of": {"defect": "Ca on In's site"}, "method": {"name": "HSE06 supercell at one k-point, with the atoms held where r²SCAN left them after a search in PBEsol, and corrected for its size", "program": "VASP 6.6.1, with our DFT code for the band gap and the permittivities, and pydefect 0.10.1 for the correction", "known_error": "This sort of defect wasn't checked systematically, but donors' levels deeper than 0.1 eV were 0.3 eV from measured ones on average, and anion vacancies' 0.5 eV; it binds localised holes less deeply than our study in r²SCAN, by up to 2 eV in the widest gaps."}, "notes": ["Charges from +1 to −1 were calculated, in a supercell of 84 atoms whose images lie 11.4 Å apart. There, at one mean-value k-point, away from Γ, VASP relaxed nine defect structures with PBEsol, and then, with r²SCAN, the best at each charge that the defect held. A relaxation stops, often at its first step in the second functional, once it is predicted to gain under 4 meV more in the first or 8 meV in the second, and that gain is counted. One that runs out of steps may have up to 50 meV left. The size correction (after Kumagai and Oba) uses a static permittivity of 9.3.", "Only the nearest neighbours are listed, so longer bonds may be left out.", "The remaining notes are on the crystal's structure and ground state.", "The gap in r²SCAN is typically 20 to 30% too narrow, by our tests."], "caution": "Some of these results are doubtful; see the notes after them.", "structure": {"origin_choice": 2, "cell": {"a": 9.28}, "sites": [["Ca", "8a", 0.125, 0.125, 0.125], ["In", "16d", 0.5, 0.5, 0.5], ["O", "32e", 0.264, 0.264, 0.264]], "relaxed_in": "r²SCAN", "starting_structure": "a calculated one from the Materials Project"}, "values": {"host_band_gap_eV": 3.56, "stable_charges": [0, -1], "further_charges_may_be_stable": true, "transition_levels": [{"charges": "0/-1", "above_valence_band_eV": null, "below_conduction_band_eV": null}]}, "ground_state": {"method": "r²SCAN", "program": "our DFT code", "energy_above_hull_meV_per_atom": 16, "magnetic_order": "none"}, "notes_on_the_results": {"notes": ["VASP then ran HSE06 on two of the defect's structures and on the perfect cell, with the atoms held. Those are the states that were stable in r²SCAN or might become so, and the hybrid hasn't tested any other charge. The valence-band top is the perfect cell's highest level, moved by r²SCAN's step from its k-point to the true top, and the gap of 3.6 eV is HSE06's by our DFT code.", "As the Fermi level rises through the gap, the defect's charge goes from 0 to −1. (0/−1) isn't settled: at a charge of 0, the study in r²SCAN, with self-interaction taken out, traps its hole, and the hybrid binds it less than that study does, and by under 0.6 eV if at all, on a structure from that study. It isn't known whether the defect can turn positive.", "Counting from the valence-band top, the study from r²SCAN's energies, in the same gap, has (0/−1) at 0.94 eV. That study's energy at a charge of 0 isn't plain r²SCAN's, whose self-interaction tends to spread a carrier. The trapped hole's energy is taken from its orbital, as calculated in the same structure without that carrier.", "At a charge of −1, it has 6 O at 2.34 Å, where In had 6 O at 2.20 Å.", "With self-interaction taken out, the study in r²SCAN traps a hole 0.94 eV from the valence-band top, at a charge of 0. Methods can differ by half an eV or more on such a carrier, even on one structure.", "These further numbers aren't settled. A state at a charge of 0 isn't counted, since a carrier is bound less than in r²SCAN with its self-interaction taken out. If it is counted, then by HSE06's own states, at 0 and −1, (0/−1) lies 0.47 eV above the valence-band top.", "No starting structure put a second hole into the first one's distortion, so a state with two may lie lower than any here, which would deepen its level or add one.", "HSE06 often makes so wide a gap too narrow, by a few tenths of an eV or, in the widest, by over 2 eV, so levels may lie further from one edge or both than is given, and one just inside the true gap may be missed.", "The remaining notes are on the crystal's structure and ground state.", "The crystal lies 16 meV per atom above another structure of this formula, one built by analogy with a form of SrIn₂O₄, in space group Pnma."]}, "run_times": {"this_property": ["Our DFT code, r²SCAN single point (14 atoms, 4×4×4 k-mesh): 6 s on 4 vCPUs (Intel Xeon).", "Our DFT code, HSE06 single point with band energies (14 atoms, 4×4×4 k-mesh, bands at 1 k-point): 21 s on 16 vCPUs (Intel Xeon).", "Our DFT code, r²SCAN single point with band energies (14 atoms, 5×5×5 k-mesh, bands at 4 k-points): 4 s on 4 vCPUs (Intel Xeon 6975P-C).", "Our DFT code, r²SCAN DFPT Γ-point phonons, permittivity and Born charges with their ground state (14 atoms, 4×4×4 k-mesh, further k-points of its own for the field's response): 55 s on 4 vCPUs (Intel Xeon 6975P-C).", "pydefect, finite-size charge corrections, 16 runs: 2 to 4 s each on 4 vCPUs (AMD EPYC), summing to 51 s.", "Its runs, timed or not, include those on the perfect crystal, and the semilocal search for the defect's structures."]}}